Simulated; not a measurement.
{"formula": "LaMgNiGe2", "space_group": "P4/nmm", "property": "relaxed structure and formation energy", "method": {"name": "r²SCAN", "program": "dft", "known_error": "On alloys and other crystals with few anions or none in our tests, it missed measured formation enthalpies by 0.05 eV per atom and volumes by 1.5% on average. Its competing phases and elements may have used one too. Put on one zero, their energies agreed within 0.13 meV per atom in nine of ten, but about one magnetic run in fifty ended in another state."}, "notes": ["A learned potential took the relaxation's first steps, and DFT finished it. No distortion of lower symmetry was looked for, except any that an order of spins or orbitals brings, so the crystal may be unstable against one.", "The hull is built from a list of measured and predicted phases of these elements, in the same method. Most of those were relaxed by a learned potential and then loosely by DFT, which in a few left the potential's cell as it was.", "In our tests the cohesive energies of 22 transition metals missed by 0.4 eV per atom on average, and a compound carries its elements' errors in proportion.", "The states at the Fermi level are averaged over about 0.1 eV.", "A label such as Ge1 counts that element's sites, in the structure's order.", "Our list of phases has no other structure of this formula, so none was compared."], "values": {"formation_energy_eV_per_atom": -0.717, "energy_above_hull_meV_per_atom": 0, "cohesive_energy_eV_per_atom": 4.33, "band_gap_eV": 0.0, "states_at_fermi_level_per_eV_per_atom": 0.34, "unenhanced_sommerfeld_coefficient_mJ_per_K2_per_mol_of_atoms": 0.8, "density_g_per_cm3": 6.22, "volume_Å3_per_atom": 19.6, "magnetic_order": "none", "dimensions_of_bonding": 3, "is_polar": false, "nearest_neighbours_Å": {"Ni–Ge": 2.4, "Mg–Ge": 2.77, "La–Ge": 3.17}, "neighbours": {"La": "8 Ge (4 at 3.17 and 4 at 3.28 Å), 5 Ni (4 at 3.28 and 1 at 3.44 Å) and 4 Mg at 3.64 Å", "Mg": "4 Ge at 2.77 Å, 4 Mg at 3.05 Å and 4 La at 3.64 Å", "Ni": "5 Ge (1 at 2.40 and 4 at 2.43 Å) and 4 La at 3.28 Å", "Ge1": "4 Ni at 2.43 Å, 4 Ge at 3.05 Å and 4 La at 3.17 Å", "Ge2": "1 Ni at 2.40 Å, 4 Mg at 2.77 Å and 4 La at 3.28 Å"}, "shortest_distances_of_other_pairs_Å": {"Ni–Ni": 3.78}, "lowest_mixture_of_other_formulas": [{"formula": "LaNiGe2", "space_group": "Cmcm", "share_of_atoms": 0.444, "formation_energy_eV_per_atom": -0.809, "structure_is_from": "the Materials Project"}, {"formula": "La4Mg5Ge6", "space_group": "Cmc2_1", "share_of_atoms": 0.333, "formation_energy_eV_per_atom": -0.749}, {"formula": "Mg2Ni3Ge", "space_group": "R-3m", "share_of_atoms": 0.178, "formation_energy_eV_per_atom": -0.355, "structure_is_by_analogy": true}, {"formula": "Mg2Ge", "space_group": "Fm-3m", "share_of_atoms": 0.044, "formation_energy_eV_per_atom": -0.351, "structure_is_from": "the Materials Project"}], "energy_above_that_mixture_meV_per_atom": -29}, "structure": {"origin_choice": 2, "cell": {"a": 4.318, "c": 10.513}, "sites": [["La", "2c", 0.25, 0.25, 0.2787], ["Mg", "2a", 0.75, 0.25, 0], ["Ni", "2c", 0.25, 0.25, 0.6062], ["Ge", "2b", 0.75, 0.25, 0.5], ["Ge", "2c", 0.25, 0.25, 0.8345]], "relaxed_in": "r²SCAN", "before_relaxation": {"source": "a guess, made by putting other elements into another crystal's structure, and relaxing or resizing it with learned potentials", "space_group": "P4/nmm", "origin_choice": 2, "cell": {"a": 4.309, "c": 10.502}, "sites": [["La", "2c", 0.25, 0.25, 0.2762], ["Mg", "2a", 0.75, 0.25, 0], ["Ni", "2c", 0.25, 0.25, 0.6072], ["Ge", "2b", 0.75, 0.25, 0.5], ["Ge", "2c", 0.25, 0.25, 0.8354]]}}, "notes_on_the_results": {"notes": ["The formation energy is relative to double hcp La, hcp Mg, ferromagnetic fcc Ni and diamond Ge.", "The relaxed crystal is itself among the listed phases, one built by analogy with a form of LaNiCuGe₂.", "No lower state came from starting with parallel or opposed spins."]}, "run_times": {"relaxation_and_ground_state": ["The learned potential PET-OMat, first guess at the structure, which DFT may not use (10 atoms): 12 s on 4 vCPUs (AMD EPYC).", "r²SCAN single point, 8 runs (10 atoms): from 11 s (196 k-points, light settings) to 25 s (432 k-points) on 4 vCPUs (AMD EPYC), summing to 2.5 min.", "r²SCAN single point, 4 runs (20 atoms, spin-polarised, light settings): from 10 s (98 k-points) to 20 s (96 k-points) on 16 vCPUs (AMD EPYC), summing to 54 s.", "r²SCAN relaxation (10 atoms, 196 k-points, 5 steps): 28 s on 4 vCPUs (AMD EPYC).", "r²SCAN single point with band energies (10 atoms, 256 k-points, bands at 115 k-points): 12 s on 16 vCPUs (AMD EPYC).", "Together these used 30 vCPU-minutes."]}}